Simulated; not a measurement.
{"formula": "Tl4Sn5Sb8Se24", "space_group": "C2/m", "property": "optical response and colour of a metal", "method": {"name": "r²SCAN+rVV10", "program": "dft", "known_error": "In our tests on 21 metals, its reflectance near 633 nm missed the measured one by 4 percentage points in the median, but by 19 to 28 in copper, TiN and AuAl₂, and in an earlier test by 38 in VN."}, "notes": ["The spectrum is that of independent particles, without local fields or spin–orbit coupling. The free electrons' damping isn't calculated, but taken as 0.1 eV. The transitions between bands are smeared by 0.1 eV, and their lifetimes, which would smooth peaks and dips, are left out.", "A reflectance is a flat surface's at normal incidence, and the colour is that of its mirror reflection in daylight. They and ε are means over polarisations. The film is free-standing and has that mean ε, and the sunlight is AM1.5G. The sphere is far smaller than the wavelength, and a value for a range is a mean over photon energy."], "caution": "The crystal's structure or ground state is in some doubt; see the notes after the results.", "values": {"unscreened_plasma_energy_of_free_electrons_eV": null, "polarisation_of_plasmon_and_onset": "none, as they are those of the mean ε", "lowest_plasmon_eV": null, "interband_onset_eV": null, "reflectance_percent": {"450 nm": 47, "550 nm": 43, "633 nm": 41, "650 nm": 41}, "permittivity_at_633_nm": {"ε1": 19, "ε2": 8.0}, "interband_ε2": {"0.5 eV": 4.0, "0.75 eV": 4.6, "1 eV": 4.9, "1.25 eV": 3.6, "1.5 eV": 3.6, "2 eV": 8.4, "3 eV": 20, "5 eV": 9.1}, "colour_CIELAB": {"L*": 72, "a*": 0, "b*": -4, "C*": 4}, "sunlight_absorbed_by_an_opaque_piece_percent": 60, "daylight_through_a_10_nm_film_percent": 29, "width_of_hyperbolic_range_eV": 0.0, "absorption_of_a_small_sphere_in_water_um2_per_um3": {"400 to 700 nm": 5.9, "700 to 1350 nm": 1.5}, "mean_interband_ε2_from_800_to_2500_nm": 4.2}, "structure": {"cell": {"a": 43.002, "b": 3.962, "c": 13.413, "beta": 99.81}, "sites": [["Tl", "4i", 0.0039, 0, 0.351], ["Tl", "4i", 0.2922, 0, 0.9105], ["Sn", "2a", 0, 0, 0], ["Sn", "4i", 0.1404, 0, 0.3058], ["Sn", "4i", 0.2872, 0, 0.5594], ["Sb", "4i", 0.0872, 0, 0.5911], ["Sb", "4i", 0.1887, 0, 0.793], ["Sb", "4i", 0.3895, 0, 0.1348], ["Sb", "4i", 0.4308, 0, 0.8322], ["Se", "4i", 0.0629, 0, 0.0157], ["Se", "4i", 0.0695, 0, 0.7686], ["Se", "4i", 0.0797, 0, 0.3253], ["Se", "4i", 0.1584, 0, 0.9464], ["Se", "4i", 0.203, 0, 0.2974], ["Se", "4i", 0.2254, 0, 0.5829], ["Se", "4i", 0.2713, 0, 0.1296], ["Se", "4i", 0.3489, 0, 0.548], ["Se", "4i", 0.3642, 0, 0.2974], ["Se", "4i", 0.3652, 0, 0.8357], ["Se", "4i", 0.4561, 0, 0.4646], ["Se", "4i", 0.4981, 0, 0.8559]], "relaxed_in": "r²SCAN+rVV10", "starting_structure": "a measured one from the Crystallography Open Database"}, "ground_state": {"method": "r²SCAN+rVV10", "program": "dft", "energy_above_hull_meV_per_atom": 2, "magnetic_order": "none"}, "notes_on_the_results": {"notes": ["In this method it is a semimetal, whose few free carriers depend on how the Fermi level is smeared. Their plasma energy comes out about 0.5 eV (0.7 along b, 0.5 perpendicular to the ab plane and 0.2 along a), which is too rough to count as a value, and the plasmon gets none either.", "Up to 8 eV, the mean ε₂ of the transitions between bands has local peaks of 5.8 at 0.9 eV and 20 at 3.1 eV. It is already over 1 at 0.3 eV, the lowest energy that is looked at, so no onset is given.", "At 633 nm, depending on the polarisation, the reflectance runs from 36 to 45%, a contrast of 9 points.", "The absorption of a small sphere of it in water has no strong, clear peak between 0.5 and 5 eV, but rises to 58 μm² per μm³ by 5 eV. The sphere's plasmon needs ε₁ near −3.5 and a small ε₂.", "From 3.55 eV to 4.99 eV, ε₁ is negative for one polarisation and positive for another. But to count as hyperbolic it has to be larger in size than ε₂ in both, and no such range is 0.05 eV wide. Within that stretch it comes nearest at 3.83 eV, where ε is −4.5 + 18i at 35° from a and 3.8 + 15i at 25° from c.", "The remaining notes are on the crystal's structure and ground state.", "The ground state's bands, in r²SCAN+rVV10, touch or overlap only slightly, and that functional can close a real gap."]}, "run_times": {"this_property": ["r²SCAN+rVV10 single point with independent-particle optics (41 atoms, 75 k-points, 619 bands, k·p interpolation between the k-points): 9.2 min on 16 vCPUs (Intel Xeon)."]}}